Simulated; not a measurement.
{"step": "Ni(CH3N(CH2)CH2CH2N(CH3)CH3)Cl2* → NiCl2* + CH3N(CH2)CH2CH2N(CH3)CH3*", "face": "NiSi(111)", "about": "Part of a network of reactions for the thermal atomic layer deposition of NiSi on itself. The slab was cut from the crystal at rev-vdW-DF2's lattice (a = 5.156, b = 3.364, c = 5.600 Å), and is 8.2 Å thick, with its lowest 57% of atoms held and Ni and Si outermost. In rev-vdW-DF2 it had the lowest surface energy, by only 1 to 3%, of 39 endings of 9 low-index faces that aren't polar, each in its smallest cell, at chemical potentials midway between those of the film's equilibria with its two neighbouring solids. In rev-vdW-DF2's tests of this slab with Cl, CO and an adatom, a finer k-mesh than the energies' moved an energy of adsorption by up to 0.01 eV (0.8%), a wider cell (where the site was the same) by 0.009 eV (0.7%), and more held layers by 0.03 eV (2.3%), where the percentages are of those energies' mean size.", "method": "Plane-wave PAW DFT in our DFT code. rev-vdW-DF2 made the structures and vibrations, from starts that learned potentials proposed, and r²SCAN+rVV10, optB88-vdW and RPBE are single points on those structures. optB88-vdW is close kin to rev-vdW-DF2, so their agreement shows little, and RPBE has no dispersion, so it binds large fragments too weakly. A star marks what is adsorbed. Each fragment is alone in its cell on a clean face, where a film that grows is crowded and rough. Energies are electronic, with no zero-point energy unless they say so. The slab is Ni56Si64, with its lowest 68 atoms held, in a cell of 1.54 nm² by 27.5 Å, with a dipole correction. Its k-mesh is 2×2 shifted for structures and 3×3 shifted for energies, which are extrapolated from a Gaussian smearing of 0.2 eV. Each energy had a search for lower electronic states. rev-vdW-DF2's also tested for a magnet, and the other methods have spin only where it found one. Wavenumbers are with the slab held still, so by the reduced mass the stretch of a bond to one of its atoms is too low, by up to about half where that atom is much the lighter. Reactants and products are each at their lowest found, and apart, from runs that aren't among those timed here. For a metal complex that any cycle doses, a whole silane, H2, O2, O3 and N2O, that is only among the forms in which it lands from the gas. Atoms count as bonded within 1.22 times the sum of their covalent radii plus 0.1 Å, and hollows of different stacking aren't told apart.", "search": "The learned potential PET-MAD began 32 scans, and refined the lowest, which it also tried at 24 other places. Another learned potential climbed from 32 copies of the lowest tops. A second search began from a low pose of Ni(CH3N(CH2)CH2CH2N(CH3)CH3)Cl2* that DFT had relaxed. DFT tried 2 of the lowest paths, and a lower one may exist. Moves between sites and conformers are taken to be faster than the step. One calculator jumped between all these structures, which is the likely cause of any warning on its trajectory's energy.", "known_errors": ["Against 15 barriers of small molecules on Ru, Rh, Ir and NiAl, derived from measurements (three are those of functionals that match molecular beams, one of them RPBE), the mean absolute error was 0.41 eV (46% of the mean size) in rev-vdW-DF2, 0.50 (55%) in r²SCAN+rVV10, 0.35 (39%) in optB88-vdW and 0.16 (18%) in RPBE. On average rev-vdW-DF2 put the 7 from the gas 0.56 eV (77%) too low, the 5 splittings on the surface 0.29 eV (31%) too low and the 3 recombinations 0.28 eV (22%) too high. In rev-vdW-DF2, 29 differences between them of over 0.2 eV (0.87 on average) were 58% off, and 86% had the right sign. So rev-vdW-DF2 missed our pass mark (0.2 eV and 25%, with differences under 50% off and 85% right in sign). RPBE met it. Trends between faces are barely tested. No measured case had a halogen, a precursor or a large ligand, or was on Mo or a silicide.", "In all 26 whole reactions that were checked against tabulated enthalpies (of metal halides, carbonyls and RuO₄), all four methods put the way from the gaseous precursor to the film too far uphill, by a mean 1.6 to 1.9 eV a molecule (47% to 57% of the mean size). Their spread doesn't show this error, and how it's shared among the steps is unknown.", "A random 162 steps were searched again on PET-MAD alone, about three times as hard and from another seed. In rev-vdW-DF2 its top was over 0.1 eV lower (about 14% of a typical barrier) in 24, and that much higher in 11. Only 10 of the lower ones were converged saddles that lead to the products, and those were at most 0.5 eV lower.", "As a test of the program alone, VASP made r²SCAN+rVV10 single points on the same structures for 1099 steps of smaller fragments without spin. Its barriers differed from our DFT code's by a mean 0.004 eV (0.6% of their mean size), and by at most 0.03."], "outcome": "On the lowest proposed path DFT found no saddle, and its start relaxed straight to the products. The top is no stationary point: DFT relaxed it with its reacting coordinates held where PET-MAD's path was highest, and with springs on any other bond within the adsorbate that was about to part.", "top_above_the_reactants_eV": {"r²SCAN+rVV10": 0.39, "optB88-vdW": 0.26, "RPBE": 0.3}, "reaction_energy_eV": {"rev-vdW-DF2": -0.26, "r²SCAN+rVV10": -0.31, "optB88-vdW": -0.12, "RPBE": -0.06, "range": "0.25 eV, 133% of their mean size (0.19 eV without RPBE)", "signs": "agree"}, "rates": {"about": "By transition-state theory, at kT/h over the highest in free energy of the top and the two sides, with no tunnelling, diffusion or count of equivalent paths. Where two fragments meet, a constant is per site, and is to be multiplied by both coverages. The adsorbate's atoms vibrate harmonically on a rigid slab, with imaginary modes and those under 50 cm⁻¹ raised to that, which understates the entropy of what is loosely bound.", "°C": [200, 300, 400], "forward": {"rev-vdW-DF2_zero_point_change_to_the_top_eV": 0.01, "rev-vdW-DF2_prefactor_over_the_top_at_300_°C_per_s": "1.5e+12", "log10_rate_constant_per_s": {"rev-vdW-DF2": [9.1, 9.6, 10.0], "r²SCAN+rVV10": [7.9, 8.7, 9.2], "optB88-vdW": [9.3, 9.8, 10.2], "RPBE": [8.9, 9.5, 9.9], "range": [1.4, 1.1, 1.0], "range_without_RPBE": [1.4, 1.1, 1.0]}}, "backward": {"rev-vdW-DF2_zero_point_change_to_the_top_eV": 0.0, "rev-vdW-DF2_prefactor_over_the_top_at_300_°C_per_s": "3.2e+12", "log10_rate_constant_per_s": {"rev-vdW-DF2": [6.7, 7.7, 8.4], "r²SCAN+rVV10": [5.0, 6.3, 7.2], "optB88-vdW": [8.4, 9.1, 9.6], "RPBE": [8.6, 9.3, 9.8], "range": [3.6, 3.0, 2.6], "range_without_RPBE": [3.4, 2.8, 2.4]}}}, "in_rev-vdW-DF2": {"apart": {"Ni(CH3N(CH2)CH2CH2N(CH3)CH3)Cl2*": "Ni to 1 Ni and 3 Si; C to 1 Si; Cl to 1 Ni; Cl to 1 Si", "NiCl2*": "Ni to 2 Ni and 3 Si; Cl to 1 Ni; Cl to 1 Si", "CH3N(CH2)CH2CH2N(CH3)CH3*": "C to 1 Si; N to 1 Si (×2)"}, "along_the_path": {"top": {"eV_against_the_top_on_the_structures_mesh": 0.0, "parting_Ni1–N16_Å": 2.29, "bonded": "Ni to 1 Ni and 3 Si; C to 1 Si; Cl to 1 Si (×2)"}, "after": {"eV_against_the_top_on_the_structures_mesh": -0.16, "parting_Ni1–N16_Å": 3.5, "bonded": "Ni to 2 Ni and 3 Si; C to 1 Si; N to 1 Si; Cl to 1 Si"}}, "at_the_top": {"bonds_to_the_slab_Å": {"Ni1–Si(s)": [2.22, 2.4, 2.45], "Ni1–Ni(s)": [2.6], "C2–Si(s)": [1.93], "Cl25–Si(s)": [2.2], "Cl26–Si(s)": [2.52]}, "own_bonds_Å": {"C2–N5": 1.48, "N5–C6": 1.47, "N5–C10": 1.48, "C10–C13": 1.52, "Ni1–N16": 2.29, "C13–N16": 1.49, "N16–C17": 1.48, "N16–C21": 1.48, "Ni1–Cl25": 2.51, "Ni1–Cl26": 2.27}, "bader_charge_e": -1.62, "bader_charges_e": {"Ni1": 0.11, "C2": -0.33, "N5": -0.95, "C10": 0.32, "C13": 0.3, "N16": -0.92, "C17": 0.29, "Cl25": -0.69, "Cl26": -0.57}, "work_function_eV": {"clean": 4.92, "with_it": 4.06}, "d_band_centre_of_the_bonded_atoms_when_clean_eV": -2.01, "largest_move_of_a_slab_atom_Å": 0.56, "wavenumbers_cm-1": "59 68 76 104 112 115 126 136 145 152 169 172 183 204 212 250 265 274 285 290 311 336 345 374 447 457 471 559 606 710 781 796 891 956 982 1002 1009 1044 1076 1089 1106 1128 1155 1169 1190 1214 1250 1283 1292 1342 1375 1385 1399 1406 1410 1417 1424 1433 1438 1442 1444 1448 1466 2863 2871 2885 2886 2889 2901 2953 2972 2983 2983 3019 3032 3034 3044 3071", "structure_Å": "Ni1 0.00 0.00 1.32; C2 -3.71 -2.78 1.91; H3 -4.73 -2.80 2.35; H4 -3.15 -3.63 2.35; N5 -3.02 -1.51 2.24; C6 -4.01 -0.44 2.42; H7 -4.72 -0.42 1.59; H8 -3.50 0.53 2.49; H9 -4.59 -0.61 3.36; C10 -2.22 -1.62 3.47; H11 -2.82 -2.13 4.25; H12 -2.05 -0.59 3.82; C13 -0.89 -2.33 3.27; H14 -0.68 -2.98 4.15; H15 -0.93 -2.98 2.38; N16 0.27 -1.41 3.10; C17 0.45 -0.62 4.34; H18 1.41 -0.09 4.28; H19 -0.34 0.14 4.45; H20 0.46 -1.28 5.22; C21 1.47 -2.28 2.97; H22 2.36 -1.66 2.81; H23 1.60 -2.88 3.88; H24 1.34 -2.95 2.11; Cl25 2.24 0.88 2.02; Cl26 -1.08 1.68 2.41; Si(s) -0.72 1.81 -0.07; Si(s) -1.48 -1.14 0.12; Ni(s) 0.72 -1.97 -0.21; Si(s) 2.08 -0.01 0.02; Si(s) -3.75 -3.15 0.02"}}, "notes": ["Whatever has over nine atoms other than H is in a wider cell than the rest. Each energy is taken against its own cell's clean slab.", "Another path has a saddle in rev-vdW-DF2, at +0.27 eV from this top."], "run_times": ["a search for a fragment's poses with the learned potential PET-MAD (146 atoms): 1,744 s on 16 vCPUs (AMD EPYC).", "a search for a step's saddles with the learned potential PET-MAD, 2 runs (146 atoms): 860 to 1,127 s each on 16 vCPUs (AMD EPYC).", "rev-vdW-DF2 search for a saddle and its ends in our DFT code, with the learned potential PET-MAD choosing the steps, 2 runs (146 atoms): 1,949 to 7,743 s each on 16 vCPUs (AMD EPYC, Intel Xeon).", "rev-vdW-DF2 relaxation of a slab in our DFT code (120 atoms): 55 s on 16 vCPUs (AMD EPYC).", "rev-vdW-DF2 single point on a slab in our DFT code, with a search for lower electronic states, 3 runs (120 to 146 atoms): 36 to 623 s each on 16 vCPUs (AMD EPYC).", "r²SCAN+rVV10 single point on a slab in our DFT code, with a search for lower electronic states, 2 runs (120 to 146 atoms): 214 to 222 s each on 16 vCPUs (AMD EPYC).", "optB88-vdW single point on a slab in our DFT code, with a search for lower electronic states, 2 runs (120 to 146 atoms): 69 to 91 s each on 16 vCPUs (AMD EPYC).", "RPBE single point on a slab in our DFT code, with a search for lower electronic states, 2 runs (120 to 146 atoms): 54 to 111 s each on 16 vCPUs (AMD EPYC).", "searches for saddles and their ends with a learned potential, and not DFT (146 atoms): 36 s on one shared H100.", "rev-vdW-DF2 force constants of an adsorbate by finite differences in our DFT code, 5 runs (146 atoms): 801 to 1,389 s each on 16 vCPUs (AMD EPYC)."]}